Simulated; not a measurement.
{"formula": "Cd5(BO3)3F", "space_group": "Cm", "property": "infrared spectrum", "method": {"name": "r²SCAN, from the harmonic vibrations at Γ and the Born charges", "program": "dft", "known_error": "In our tests of r²SCAN on 200 measured infrared and Raman lines of 41 crystals, half of the frequencies were within 1.6% and nine in ten within 7%, soft ones worst, but no intensity was compared with a measurement."}, "notes": ["By symmetry, the optical modes are 27A′ + 24A″, seen in both Raman and infrared spectra.", "Only a few kinds of bond are examined in naming a mode's motion, so it may also stretch others.", "The lines are at their harmonic, transverse frequencies. Stability away from Γ wasn't calculated. Intensities are areas, averaged over directions and for a mole of the formula as it's written. A relative one has the largest as 100. Brackets give the direction of the field that is absorbed. Only the main shares of the kinetic energy are given.", "The remaining notes are on the crystal's structure and ground state.", "The gap of an oxide of Zn, Cd, In or tetravalent Sn in r²SCAN is often half the real one."], "structure": {"cell": {"a": 8.039, "b": 15.888, "c": 3.431, "beta": 99.59}, "sites": [["Cd", "2a", 0, 0, 0], ["Cd", "4b", 0.1076, 0.3813, 0.2874], ["Cd", "4b", 0.2296, 0.1765, 0.6274], ["B", "2a", 0.3512, 0, 0.6775], ["B", "4b", 0.4106, 0.3032, 0.0453], ["O", "2a", 0.1794, 0, 0.5796], ["O", "4b", 0.0497, 0.1448, 0.0613], ["O", "4b", 0.2552, 0.3263, 0.8391], ["O", "4b", 0.4215, 0.2273, 0.2394], ["O", "4b", 0.4373, 0.0753, 0.7259], ["F", "2a", 0.7947, 0, 0.395]], "relaxed_in": "r²SCAN", "starting_structure": "a measured one from the Crystallography Open Database"}, "values": {"infrared_active_lines": 51, "strongest_line_cm-1": 1237, "its_intensity_km_per_mol": 4148, "total_intensity_km_per_mol": 12041, "highest_polar_longitudinal_frequency_cm-1": 1350, "lines": [{"frequency_cm-1": 49, "symmetry": "A″ (∥ b)", "relative_intensity": 0, "raman_active": true, "kinetic_energy": "Cd 64%, O 34%"}, {"frequency_cm-1": 55, "symmetry": "A′ (⊥ b)", "relative_intensity": 0, "raman_active": true, "kinetic_energy": "Cd 74%, O 25%"}, {"frequency_cm-1": 59, "symmetry": "A″ (∥ b)", "relative_intensity": 1, "raman_active": true, "kinetic_energy": "Cd 69%, O 30%"}, {"frequency_cm-1": 75, "symmetry": "A″ (∥ b)", "relative_intensity": 1, "raman_active": true, "kinetic_energy": "Cd 76%, O 23%"}, {"frequency_cm-1": 79, "symmetry": "A′ (⊥ b)", "relative_intensity": 0, "raman_active": true, "kinetic_energy": "Cd 88%"}, {"frequency_cm-1": 84, "symmetry": "A″ (∥ b)", "relative_intensity": 0, "raman_active": true, "kinetic_energy": "Cd 91%"}, {"frequency_cm-1": 87, "symmetry": "A′ (⊥ b)", "relative_intensity": 0, "raman_active": true, "kinetic_energy": "Cd 86%"}, {"frequency_cm-1": 114, "symmetry": "A′ (⊥ b)", "relative_intensity": 0, "raman_active": true, "kinetic_energy": "Cd 85%"}, {"frequency_cm-1": 121, "symmetry": "A′ (⊥ b)", "relative_intensity": 1, "raman_active": true, "kinetic_energy": "Cd 65%, O 32%"}, {"frequency_cm-1": 123, "symmetry": "A″ (∥ b)", "relative_intensity": 0, "raman_active": true, "kinetic_energy": "Cd 94%"}, {"frequency_cm-1": 133, "symmetry": "A″ (∥ b)", "relative_intensity": 0, "raman_active": true, "kinetic_energy": "O 57%, Cd 39%", "motion": "stretches Cd–O"}, {"frequency_cm-1": 150, "symmetry": "A″ (∥ b)", "relative_intensity": 4, "raman_active": true, "kinetic_energy": "O 49%, Cd 46%"}, {"frequency_cm-1": 151, "symmetry": "A′ (⊥ b)", "relative_intensity": 1, "raman_active": true, "kinetic_energy": "Cd 69%, O 17%"}, {"frequency_cm-1": 167, "symmetry": "A′ (⊥ b)", "relative_intensity": 2, "raman_active": true, "kinetic_energy": "F 79%", "motion": "stretches Cd–F"}, {"frequency_cm-1": 178, "symmetry": "A″ (∥ b)", "relative_intensity": 7, "raman_active": true, "kinetic_energy": "Cd 71%, O 24%"}, {"frequency_cm-1": 186, "symmetry": "A′ (⊥ b)", "relative_intensity": 2, "raman_active": true, "kinetic_energy": "Cd 58%, O 39%"}, {"frequency_cm-1": 192, "symmetry": "A″ (∥ b)", "relative_intensity": 0, "raman_active": true, "kinetic_energy": "O 61%, F 19%", "motion": "stretches Cd–O"}, {"frequency_cm-1": 197, "symmetry": "A′ (⊥ b)", "relative_intensity": 3, "raman_active": true, "kinetic_energy": "O 66%, Cd 24%", "motion": "stretches Cd–O"}, {"frequency_cm-1": 212, "symmetry": "A″ (∥ b)", "relative_intensity": 9, "raman_active": true, "kinetic_energy": "O 51%, F 27%, Cd 15%", "motion": "stretches Cd–O"}, {"frequency_cm-1": 220, "symmetry": "A′ (⊥ b)", "relative_intensity": 3, "raman_active": true, "kinetic_energy": "O 76%", "motion": "shifts BO₃ groups"}, {"frequency_cm-1": 242, "symmetry": "A′ (⊥ b)", "relative_intensity": 9, "raman_active": true, "kinetic_energy": "O 51%, F 21%, Cd 17%", "motion": "stretches Cd–O"}, {"frequency_cm-1": 250, "symmetry": "A″ (∥ b)", "relative_intensity": 0, "raman_active": true, "kinetic_energy": "O 85%", "motion": "turns BO₃ groups"}, {"frequency_cm-1": 253, "symmetry": "A′ (⊥ b)", "relative_intensity": 19, "raman_active": true, "kinetic_energy": "O 47%, F 25%, Cd 20%", "motion": "stretches Cd–O and Cd–F"}, {"frequency_cm-1": 258, "symmetry": "A′ (⊥ b)", "relative_intensity": 5, "raman_active": true, "kinetic_energy": "O 73%", "motion": "stretches Cd–O"}, {"frequency_cm-1": 260, "symmetry": "A″ (∥ b)", "relative_intensity": 0, "raman_active": true, "kinetic_energy": "O 58%, F 28%"}, {"frequency_cm-1": 274, "symmetry": "A′ (⊥ b)", "relative_intensity": 2, "raman_active": true, "kinetic_energy": "O 76%, B 17%", "motion": "shifts BO₃ groups"}, {"frequency_cm-1": 289, "symmetry": "A″ (∥ b)", "relative_intensity": 1, "raman_active": true, "kinetic_energy": "O 88%", "motion": "turns BO₃ groups"}, {"frequency_cm-1": 295, "symmetry": "A″ (∥ b)", "relative_intensity": 0, "raman_active": true, "kinetic_energy": "O 80%", "motion": "shifts BO₃ groups"}, {"frequency_cm-1": 304, "symmetry": "A″ (∥ b)", "relative_intensity": 0, "raman_active": true, "kinetic_energy": "O 79%", "motion": "stretches Cd–O"}, {"frequency_cm-1": 316, "symmetry": "A′ (⊥ b)", "relative_intensity": 1, "raman_active": true, "kinetic_energy": "O 58%, F 29%", "motion": "stretches Cd–O and Cd–F"}, {"frequency_cm-1": 330, "symmetry": "A′ (⊥ b)", "relative_intensity": 2, "raman_active": true, "kinetic_energy": "O 79%", "motion": "turns BO₃ groups"}, {"frequency_cm-1": 331, "symmetry": "A″ (∥ b)", "relative_intensity": 0, "raman_active": true, "kinetic_energy": "O 79%", "motion": "stretches Cd–O"}, {"frequency_cm-1": 343, "symmetry": "A′ (⊥ b)", "relative_intensity": 2, "raman_active": true, "kinetic_energy": "O 89%", "motion": "turns BO₃ groups"}, {"frequency_cm-1": 577, "symmetry": "A″ (∥ b)", "relative_intensity": 0, "raman_active": true, "kinetic_energy": "O 90%", "motion": "bends BO₃ groups"}, {"frequency_cm-1": 581, "symmetry": "A′ (⊥ b)", "relative_intensity": 0, "raman_active": true, "kinetic_energy": "O 91%", "motion": "bends BO₃ groups"}, {"frequency_cm-1": 585, "symmetry": "A″ (∥ b)", "relative_intensity": 0, "raman_active": true, "kinetic_energy": "O 88%", "motion": "bends BO₃ groups"}, {"frequency_cm-1": 597, "symmetry": "A′ (⊥ b)", "relative_intensity": 0, "raman_active": true, "kinetic_energy": "O 87%", "motion": "bends BO₃ groups"}, {"frequency_cm-1": 607, "symmetry": "A′ (⊥ b)", "relative_intensity": 0, "raman_active": true, "kinetic_energy": "O 91%", "motion": "bends BO₃ groups"}, {"frequency_cm-1": 608, "symmetry": "A″ (∥ b)", "relative_intensity": 0, "raman_active": true, "kinetic_energy": "O 90%", "motion": "bends BO₃ groups"}, {"frequency_cm-1": 712, "symmetry": "A′ (⊥ b)", "relative_intensity": 7, "raman_active": true, "kinetic_energy": "B 78%, O 22%", "motion": "bends BO₃ groups"}, {"frequency_cm-1": 713, "symmetry": "A″ (∥ b)", "relative_intensity": 0, "raman_active": true, "kinetic_energy": "B 77%, O 23%", "motion": "bends BO₃ groups"}, {"frequency_cm-1": 722, "symmetry": "A′ (⊥ b)", "relative_intensity": 3, "raman_active": true, "kinetic_energy": "B 76%, O 24%", "motion": "bends BO₃ groups"}, {"frequency_cm-1": 934, "symmetry": "A″ (∥ b)", "relative_intensity": 0, "raman_active": true, "kinetic_energy": "O 100%", "motion": "stretches B–O symmetrically"}, {"frequency_cm-1": 936, "symmetry": "A′ (⊥ b)", "relative_intensity": 0, "raman_active": true, "kinetic_energy": "O 99%", "motion": "stretches B–O symmetrically"}, {"frequency_cm-1": 954, "symmetry": "A′ (⊥ b)", "relative_intensity": 0, "raman_active": true, "kinetic_energy": "O 100%", "motion": "stretches B–O symmetrically"}, {"frequency_cm-1": 1225, "symmetry": "A′ (⊥ b)", "relative_intensity": 13, "raman_active": true, "kinetic_energy": "B 73%, O 27%", "motion": "stretches B–O antisymmetrically"}, {"frequency_cm-1": 1228, "symmetry": "A″ (∥ b)", "relative_intensity": 72, "raman_active": true, "kinetic_energy": "B 75%, O 25%", "motion": "stretches B–O antisymmetrically"}, {"frequency_cm-1": 1237, "symmetry": "A′ (⊥ b)", "relative_intensity": 100, "raman_active": true, "kinetic_energy": "B 74%, O 26%", "motion": "stretches B–O antisymmetrically"}, {"frequency_cm-1": 1278, "symmetry": "A″ (∥ b)", "relative_intensity": 11, "raman_active": true, "kinetic_energy": "B 74%, O 26%", "motion": "stretches B–O antisymmetrically"}, {"frequency_cm-1": 1329, "symmetry": "A′ (⊥ b)", "relative_intensity": 0, "raman_active": true, "kinetic_energy": "B 71%, O 29%", "motion": "stretches B–O antisymmetrically"}, {"frequency_cm-1": 1338, "symmetry": "A″ (∥ b)", "relative_intensity": 0, "raman_active": true, "kinetic_energy": "B 70%, O 30%", "motion": "stretches B–O antisymmetrically"}]}, "ground_state": {"method": "r²SCAN", "program": "dft", "energy_above_hull_meV_per_atom": 1, "magnetic_order": "none"}, "notes_on_the_results": {"notes": ["The Born charges, as means over directions and each element's atoms, are 2.43 for Cd, 2.06 for B, −1.88 for O and −1.42 for F. A line's dipole needn't follow from the mean Born charges, since their principal values run from 0.29 to 3.21 for B and from −2.75 to −1.35 for O."]}, "run_times": {"this_property": ["r²SCAN DFPT Γ-point phonons, permittivity and Born charges with their ground state (18 atoms, 81 k-points, further k-points of its own for the field's response): 60 s on 16 vCPUs (AMD EPYC)."]}}